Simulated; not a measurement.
{"property": "adsorption energy", "adsorbate": "W(NtBu)2(NMe2)2", "adsorbate_name": "bis(tert-butylimido)bis(dimethylamido)tungsten", "adsorbate_formula": "C12H30N4W", "surface": "bare Cu(111)", "series": ["Adsorption of compounds of W on bare Cu(111), changing the ligands", "Adsorption of W(NtBu)2(NMe2)2 on the close-packed faces of bare metals, changing the metal", "Adsorption of W(NtBu)2(NMe2)2 on the metals, nitrides and oxides that meet in selective deposition, changing the surface"], "definition": "The energy of the slab with one adsorbate, less those of the relaxed clean slab and the free adsorbate, so that a negative one means binding. It has no zero-point, thermal or spin–orbit term.", "method": "Plane-wave PAW DFT, with a dipole correction and Gaussian smearing of 0.2 eV, extrapolated to none. r²SCAN+rVV10 relaxed the slabs at a cutoff of 570 eV with a shifted 2×2 mesh, and their energies are single points with a shifted 3×3 mesh. rev-vdW-DF2 and vdW-DF2 each relaxed the lowest structure and its references again, with no search of its own (so a looser form may be lower in it) and with the slab scaled to its own lattice, at 510 eV (570 for vdW-DF2). The free adsorbate is in a box, at Γ with 0.01 eV of smearing, relaxed from a conformer that the learned potential OrbMol chose. The DFT code's cutoffs are the middle of a smooth edge, and its single points have its search for lower electronic states. The slab's runs have no spin, and that with the adsorbate was tested for a magnetic state.", "slab": "The slab was cut from the bulk crystal, with 4 atomic layers. The lowest 2 are held at the bulk's places. Its pattern was then repeated in a wider cell. Its cell has 108 Cu, and one adsorbate on one side, which is 0.67 per nm².", "search": "The learned potential PET-MAD with D3 and another learned potential proposed poses from 240 starts and 48 further moves. DFT took a few steps in 10 trials, and went on to relax 3. The search was for the whole molecule, and didn't look for its reactions, whose products may lie much lower. Starts were put in contact, so a barrier may lie between the gas and a structure here.", "known_errors": "Against 16 measured energies of NH₃ and small organic molecules on Cu, Ag, Au and Pt, r²SCAN+rVV10 failed our check. It missed them by 0.22 eV on average (31% of their mean), always binding too strongly, and changes between like cases by 0.22 eV (42%). The other methods' errors in the energies were 11% in rev-vdW-DF2, 34% in vdW-DF2 and 55% in RPBE (4 cases). None of those adsorbates had W. Against the RPA on its own structures, on Cu, Ru, Mo and TiN, r²SCAN+rVV10 bound molecules more strongly by 0.42 eV on average (44%, in 38 cases), and atoms and radicals by 0.45 eV (12%, in 17). rev-vdW-DF2 did so by 21% and 13%. In 70 random cases, two searches that were at least as thorough as this one differed by over 0.05 eV in five (by up to 1.2 eV, or about 50%), and in a sixth only one of them found a minimum with the molecule whole. So a lower structure is missed in a few per cent or more. In 25 cases, 1.3 to 2 times the area moved the energy by 0.02 eV on average (1%), and 0.19 at most. On ten metallic faces two more held layers moved CO's and O's energies by 0.06 eV on average (2%), and by 0.13 at most.", "adsorption_energy_eV": {"r²SCAN+rVV10": -1.79, "rev-vdW-DF2": -1.2, "vdW-DF2": -0.71}, "agreement": "The 3 functionals agree on the sign. They span 1.08 eV, or 60% of r²SCAN+rVV10's value.", "log10_of_the_desorption_rate_per_s": {"about": "Only an estimate, which takes the binding energy for the barrier. Its prefactor of 1e16 per second is assumed, and could be off by two or three powers of ten. Each 0.1 eV of error in the energy is about another, and r²SCAN+rVV10 mostly binds too strongly, so the true rate is probably higher, and may lie outside the range. A reaction may come first.", "150 °C": {"r²SCAN+rVV10": -5, "range_over_the_functionals": [-5, 8]}, "300 °C": {"r²SCAN+rVV10": 0, "range_over_the_functionals": [0, 10]}}, "in_r²SCAN+rVV10": {"geometry": {"about": "A bond here is a distance within 0.4 Å of the sum of two covalent radii, or 0.3 Å with H.", "binding": "3 of its N are each bonded to 1 Cu of the surface.", "bonds_to_the_surface": {"adsorbate N (which had bonds to 2 C and 1 W) to surface Cu": {"ang": [2.1, 2.12], "bond_index_ICOBI": [0.17, 0.17]}, "adsorbate N (which had bonds to 1 C and 1 W) to surface Cu": {"ang": [2.34], "bond_index_ICOBI": [0.12]}}, "height_of_its_lowest_N_over_the_outermost_Cu_ang": 2.28, "its_most_changed_bonds_free_and_adsorbed_ang": {"W–N": [[1.965, 2.059], [1.965, 2.056], [1.766, 1.796], [1.766, 1.761]], "C–N": [[1.436, 1.468], [1.45, 1.472], [1.451, 1.471], [1.45, 1.466]], "C–H": [[1.088, 1.1], [1.091, 1.099], [1.091, 1.097], [1.098, 1.092]]}, "largest_move_in_the_slab_but_for_H_ang": {"Cu": 0.31}, "shortest_distance_to_its_periodic_images_ang": 5.58}, "parts_of_the_energy_eV": {"straining_the_slab": 0.48, "straining_the_adsorbate": 1.26, "between_its_periodic_images_without_the_slab": -0.01, "joining_the_two_in_those_shapes": -3.52}, "rVV10's_term_within_the_whole_eV": -1.33, "bader_charges_e": {"net_on_the_adsorbate's_atoms": -0.07, "at_its_closest_bonds_before_and_after": {"adsorbate N (which had bonds to 2 C and 1 W)": [-1.22, -1.18], "adsorbate N (which had bonds to 1 C and 1 W)": [-1.24, -1.16], "surface Cu": [-0.03, 0.09]}}, "dipole_of_the_free_adsorbate_debye": 0.48, "work_function_clean_and_covered_eV": [4.94, 3.31], "d_band_centre_of_the_clean_site_from_the_fermi_level_eV": {"Cu": -2.6}, "other_relaxed_structures": [{"binding": "Its W is bonded to 2 Cu of the surface; 2 of its N are each bonded to 1 Cu of the surface.", "closest_bonds": ["adsorbate W (which had bonds to 4 N) to surface Cu, 2.91 Å", "adsorbate N (which had bonds to 2 C and 1 W) to surface Cu, 2.05 Å"], "energy_from_the_same_zero_eV": -1.74}], "structure": {"about": "In Å, from the slab's nearest atom, with z along the outward normal.", "cell_ang": [[13.081, 0.0, 0.0], [-6.541, 11.329, 0.0], [0.0, 0.0, 30.0]], "adsorbate": ["W 1.43 0.19 2.49", "C 2.04 -3.71 3.07", "C 2.88 -2.44 3.21", "C 4.32 -2.72 2.77", "C 2.91 -2.01 4.68", "N 2.30 -1.38 2.39", "H 1.96 -4.01 2.02", "H 1.03 -3.55 3.46", "H 2.49 -4.53 3.62", "H 4.92 -1.81 2.78", "H 4.78 -3.46 3.43", "H 4.34 -3.14 1.76", "H 1.91 -1.78 5.03", "H 3.53 -1.12 4.80", "H 3.33 -2.82 5.28", "C 2.21 1.20 6.29", "C 0.90 1.09 5.51", "C -0.04 0.10 6.21", "C 0.23 2.48 5.47", "N 1.17 0.64 4.17", "H 2.69 0.22 6.38", "H 2.90 1.87 5.79", "H 2.02 1.58 7.30", "H -1.00 0.04 5.68", "H 0.39 -0.89 6.24", "H -0.24 0.43 7.23", "H 0.89 3.22 5.02", "H -0.01 2.80 6.48", "H -0.70 2.45 4.89", "C 2.39 2.98 2.54", "N 2.78 1.66 2.03", "C 4.14 1.38 2.52", "H 3.00 3.77 2.08", "H 1.34 3.20 2.31", "H 2.53 3.02 3.63", "H 4.51 0.44 2.11", "H 4.16 1.33 3.61", "H 4.83 2.18 2.20", "C -1.06 -1.45 2.53", "N -0.55 -0.16 2.02", "C -1.43 0.90 2.51", "H -0.47 -2.28 2.13", "H -2.10 -1.59 2.21", "H -1.02 -1.47 3.63", "H -1.04 1.89 2.26", "H -1.55 0.82 3.60", "H -2.43 0.81 2.04"], "nearest_atoms_of_the_slab": ["Cu 0.00 0.00 0.00", "Cu 2.28 1.31 0.01", "Cu 4.43 -2.54 -0.30", "Cu 2.26 -1.31 0.04", "Cu 2.24 -3.81 -0.30", "Cu -2.17 1.27 -0.33", "Cu 4.45 -0.02 -0.32", "Cu 0.06 -2.55 -0.31", "Cu 2.25 3.82 -0.33", "Cu -2.16 -1.28 -0.33", "Cu 4.45 2.55 -0.34", "Cu 4.42 -5.06 -0.29", "Cu 0.06 2.53 -0.29", "Cu 4.43 5.05 -0.28", "Cu -4.32 -0.01 -0.28", "Cu 6.61 -3.79 -0.28", "Cu 0.06 -5.05 -0.28", "Cu 6.61 1.26 -0.29", "Cu 2.24 -6.31 -0.28", "Cu -2.13 -3.79 -0.29", "Cu -2.13 3.78 -0.28", "Cu 0.06 5.04 -0.27", "Cu 6.61 3.78 -0.27", "Cu -4.32 2.52 -0.27", "Cu -4.31 -2.52 -0.28", "Cu 6.61 -1.27 -0.28", "Cu 2.24 6.30 -0.27"]}}, "as_the_other_functionals_relaxed_it": {"rev-vdW-DF2": {"lattice_longer_by_percent": 1.3, "binding": "2 of its N are each bonded to 1 Cu of the surface; its W is bonded to 1 Cu of the surface.", "bond_from_its_N_to_Cu_ang": 2.15}, "vdW-DF2": {"lattice_longer_by_percent": 5.4, "binding": "No atom of it is within bonding distance of the surface, and it has no ordinary hydrogen bond.", "distance_from_its_H_to_Cu_ang": 2.64}}, "orbital_levels_from_the_vacuum_eV": {"about": "An empty level within 1.2 eV of the vacuum is left out.", "r²SCAN+rVV10": {"free_adsorbate": {"highest_filled": -4.67}}}, "runs_below": "They are those on the slab with its adsorbate, and any that ran out of memory. The references' had like inputs, and are left out with their warnings. The first steps were stopped after six on purpose, which the DFT code can call a failure.", "run_times": ["relaxations with a learned potential, and not DFT (155 atoms): 50 s on one shared H100.", "search for poses with the learned potential PET-MAD-S 1.6.0 and D3 (155 atoms): 2,824 s on 16 vCPUs (AMD EPYC).", "run in the DFT code that needed more memory, 8 runs: 204 to 373 s each on 8 vCPUs (AMD EPYC).", "r²SCAN+rVV10 first steps from several poses in the DFT code, 3 runs (155 atoms): 1,185 to 1,950 s each on 16 vCPUs (AMD EPYC).", "r²SCAN+rVV10 relaxation, 3 runs (155 atoms): 1,020 to 1,653 s each on 16 vCPUs (AMD EPYC).", "r²SCAN+rVV10 single point (155 atoms): 1,870 s on 32 vCPUs (AMD EPYC).", "r²SCAN+rVV10 single point (155 atoms): 1,117 s on 16 vCPUs (AMD EPYC).", "rev-vdW-DF2 relaxation (155 atoms): 533 s on 16 vCPUs (Intel Xeon).", "rev-vdW-DF2 single point (155 atoms): 106 s on 32 vCPUs (AMD EPYC).", "vdW-DF2 relaxation (155 atoms): 1,034 s on 16 vCPUs (AMD EPYC).", "vdW-DF2 single point (155 atoms): 145 s on 32 vCPUs (AMD EPYC)."]}